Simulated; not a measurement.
{"formula": "CaNiH3BP2O10", "space_group": "C2/c", "property": "dielectric response", "method": {"name": "r²SCAN+U (U = 2.4 eV on Ni) finite displacements for the vibrations and the Born charges, by forces and Berry phases, and HSE06 perturbation theory for the electronic permittivity, at 0 K, in its magnetic order", "program": "dft", "known_error": "In our tests of this method on magnetic insulators in which HSE06 gave a value, most of them with a U, the electronic permittivity was typically 5% from the measured one (12 crystals, whose mean errors reached 10%), and the static one typically 7% (15, many measured at room temperature, whose mean errors reached 21%), but no tested crystal was molecular or hydrogen-bonded."}, "notes": ["Perturbation theory here doesn't take r²SCAN with spin, so the electronic permittivity is HSE06's, on the same structure.", "The indices and the reflectance, at normal incidence, hold well below the gap and above the vibrations, and the polarisability is by Clausius and Mossotti's relation. A single permittivity is a mean over directions, and the single index and the reflectance follow from the mean electronic permittivity. The principal indices are listed lowest first, and the birefringence is their spread.", "Tensors have x along a and y in the plane of a and b, and a Born tensor is that of the atom at its site's listed position, with a row for each direction of the field. An element's sites are numbered in the structure's order.", "The listed frequencies are harmonic, at Γ and transverse, with each degenerate set given once, and a negative one is imaginary. Stability away from Γ wasn't calculated.", "The remaining notes are on the crystal's structure and ground state.", "In our tests on oxides of divalent Mn or Ni, the gap in r²SCAN with a U was mostly too narrow, by up to 1.8 eV.", "r²SCAN+U can choose the wrong magnetic order, or give one to a crystal that really has none."], "caution": "Some of these results are doubtful; see the notes after them.", "values": {"static_permittivity": null, "electronic_permittivity": 2.7, "ionic_permittivity": null, "refractive_index": 1.64, "principal_refractive_indices": [1.621, 1.64, 1.664], "birefringence": 0.043, "reflectance_below_the_gap": 0.059, "electronic_polarisability_Å3_per_formula_unit": 15.1, "static_permittivity_tensor": null, "electronic_permittivity_tensor": [[2.75, 0, -0.05], [0, 2.69, 0], [-0.05, 0, 2.65]], "born_charges_e": [{"site": "Ca", "mean": 2.48, "tensor": [[2.68, 0, 0.02], [0, 2.37, 0], [0, 0, 2.4]]}, {"site": "Ni", "mean": 2.16, "tensor": [[1.86, -0.15, -0.09], [0.14, 2.23, -0.04], [0.05, -0.04, 2.38]]}, {"site": "H1", "mean": 1.05, "tensor": [[1.73, 0.77, -0.4], [1.2, 0.91, -0.34], [-0.82, -0.42, 0.5]]}, {"site": "H2", "mean": 0.52, "tensor": [[0.6, -0.16, -0.09], [-0.15, 0.53, 0.01], [-0.07, 0.01, 0.43]]}, {"site": "B", "mean": 2.55, "tensor": [[2.73, 0, 0.3], [0, 2.47, 0], [0.34, 0, 2.44]]}, {"site": "P", "mean": 3.48, "tensor": [[3.51, 0.11, -0.16], [-0.05, 3.48, -0.1], [-0.18, -0.05, 3.45]]}, {"site": "O1", "mean": -1.31, "tensor": [[-1.17, 0.12, -0.13], [0.06, -1.24, 0.48], [-0.11, 0.44, -1.52]]}, {"site": "O2", "mean": -1.74, "tensor": [[-2.63, 0.29, -0.45], [0.36, -1.47, 0.05], [-0.53, 0.05, -1.11]]}, {"site": "O3", "mean": -1.83, "tensor": [[-1.77, -0.31, 0.19], [-0.52, -1.76, 0.65], [0.4, 0.66, -1.97]]}, {"site": "O4", "mean": -1.62, "tensor": [[-1.6, 0.02, 0.55], [0, -1.42, -0.41], [0.51, -0.37, -1.83]]}, {"site": "O5", "mean": -1.62, "tensor": [[-1.44, 0.05, 0.18], [-0.03, -2.1, 0.39], [0.2, 0.43, -1.31]]}], "infrared_active_frequencies_cm-1": [-549, -463, 115, 133, 134, 145, 157, 166, 183, 185, 198, 209, 210, 232, 235, 243, 246, 278, 297, 317, 327, 360, 364, 408, 417, 440, 441, 466, 479, 480, 520, 553, 565, 606, 614, 625, 645, 726, 823, 933, 962, 1006, 1010, 1045, 1094, 1108, 1117, 1147, 1153, 1184, 1194, 1228, 1260, 1543, 1547, 3680, 3685], "permittivity_that_each_adds": null, "other_optical_frequencies_cm-1": [114, 124, 124, 156, 160, 169, 172, 191, 198, 209, 239, 245, 270, 308, 319, 323, 351, 374, 406, 454, 463, 474, 486, 502, 529, 541, 568, 599, 606, 628, 657, 668, 742, 844, 943, 966, 987, 989, 1052, 1065, 1092, 1105, 1145, 1172, 1185, 1238, 3682, 3688], "highest_polar_longitudinal_frequency_cm-1": 3691}, "structure": {"cell": {"a": 10.275, "b": 8.308, "c": 9.156, "beta": 116.02}, "sites": [["Ca", "4e", 0, 0.1262, 0.25], ["Ni", "4c", 0.25, 0.25, 0], ["H", "4d", 0.25, 0.25, 0.5], ["H", "8f", 0.0149, 0.3253, 0.5828], ["B", "4e", 0, 0.5254, 0.25], ["P", "8f", 0.2168, 0.0664, 0.673], ["O", "8f", 0.0589, 0.3831, 0.8998], ["O", "8f", 0.1153, 0.4124, 0.2558], ["O", "8f", 0.1573, 0.1902, 0.5291], ["O", "8f", 0.1625, 0.1039, 0.7985], ["O", "8f", 0.1645, 0.1032, 0.1134]], "relaxed_in": "r²SCAN+U (U = 2.4 eV on Ni)", "starting_structure": "a measured one from the Crystallography Open Database"}, "ground_state": {"method": "r²SCAN+U", "program": "dft", "energy_above_hull_meV_per_atom": 0, "magnetic_order": "antiferromagnetic"}, "notes_on_the_results": {"notes": ["The static permittivity is too unsure to count as a result. A vibration at Γ is imaginary, at 549i cm⁻¹, so in r²SCAN+U the crystal would distort, unless zero-point motion or heat holds it. The ions' response holds only at a minimum. Moving the atoms along the vibration at 549i cm⁻¹ would lower the space group to Cc. From the electrons and the real vibrations alone, the static permittivity would be 6.96 along b, and from 5.88 to 7.99 in the plane of a and c, with a mean of 6.94. That leaves out a polar vibration that came out imaginary or at zero, so a real crystal's value may be far higher for a field along that vibration's dipole.", "The lowest optical vibration's kinetic energy is 60% H, 22% P and 10% O, and the highest one's 94% H.", "By site, the lowest vibration's kinetic energy is 59% H1 and 22% P.", "A proton lies in a short hydrogen bond, which harmonic vibrations describe poorly.", "The structure's symmetry forbids piezoelectricity.", "For comparison, the crystal was relaxed again and calculated wholly in PBEsol, with a U of 6.2 eV on Ni. Its volume there is 0.2% smaller. Its gap on the k-mesh is then 4.72 eV. That gives a mean electronic permittivity of 2.94 and no firm static one, with the lowest vibration at 234i cm⁻¹. That relaxation, and any run in PBEsol with phonons or Berry phases, count in this record's times, but not in its values."]}, "run_times": {"this_property": ["r²SCAN+U finite-difference Γ-point phonons with their ground state (36 atoms, 32 k-points, spin-polarised): 26 min on 16 vCPUs (AMD EPYC).", "r²SCAN+U single point with Berry-phase polarisation, 55 runs (36 atoms, 48 k-points, spin-polarised): 16 to 37 s each on 16 vCPUs (AMD EPYC), summing to 26 min.", "HSE06 single point (36 atoms, 9 k-points, spin-polarised): 34 s on 16 vCPUs (AMD EPYC).", "HSE06 DFPT permittivity and Born charges with their ground state (36 atoms, 9 k-points, further k-points of its own for the field's response, spin-polarised): 4.2 min on 32 vCPUs (AMD EPYC).", "PBEsol+U single point, 2 runs (36 atoms, spin-polarised): 16 s (32 k-points) and 35 s (128 k-points) on 16 vCPUs (AMD EPYC).", "PBEsol+U relaxation (36 atoms, 32 k-points, spin-polarised, 7 steps): 20 s on 16 vCPUs (AMD EPYC).", "PBEsol+U single point with band energies, 2 runs (36 atoms, 128 k-points, spin-polarised): 50 s (bands at 86 k-points) and 59 s (bands at 136 k-points) on 16 vCPUs (AMD EPYC).", "PBEsol+U DFPT Γ-point phonons, permittivity and Born charges with their ground state (36 atoms, 32 k-points, further k-points of its own for the field's response, spin-polarised): 4.1 min on 16 vCPUs (AMD EPYC).", "Together these used 18 vCPU-hours."]}}